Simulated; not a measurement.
{"fragment": "SiN(CH3)2", "formula": "SiC2H6N", "face": "C49-TiSi₂(021)", "about": "Part of a network of reactions for the thermal atomic layer deposition of TiSi2 on itself. The slab was cut from the crystal at rev-vdW-DF2's lattice (a = 3.537, b = 13.585, c = 3.572 Å), and is 8.6 Å thick, with its lowest 56% of atoms held and Si outermost. In rev-vdW-DF2 it had the lowest surface energy, by only 0.1%, of 34 endings of 9 low-index faces that aren't polar, each in its smallest cell, at chemical potentials midway between those of the film's equilibria with its two neighbouring solids. In rev-vdW-DF2's tests of this slab with Cl, CO and an adatom, a finer k-mesh than the energies' moved an energy of adsorption by up to 0.010 eV (0.7%), a wider cell (where the site was the same) by 0.01 eV (0.8%), and more held layers by 0.04 eV (3.3%), where the percentages are of those energies' mean size. By rev-vdW-DF2's static energies this ending would take up more Si even at the film's Si-poor limit, so a lone fragment here binds to a face that would probably be partly covered. The solid TiSi2 of a cycle's reactions is the usual form, against which this one's static energy is -0.015 eV an atom in rev-vdW-DF2. The film is taken to be this form of the crystal, though it may grow in another, or be amorphous.", "method": "Plane-wave PAW DFT. rev-vdW-DF2 made the structures and vibrations, from starts that learned potentials proposed, and r²SCAN+rVV10, optB88-vdW and RPBE are single points on those structures. optB88-vdW is close kin to rev-vdW-DF2, so their agreement shows little, and RPBE has no dispersion, so it binds large fragments too weakly. A star marks what is adsorbed. Each fragment is alone in its cell on a clean face, where a film that grows is crowded and rough. Energies are electronic, with no zero-point energy unless they say so. The slab is Ti30Si60, with its lowest 50 atoms held, in a cell of 1.36 nm² by 25 Å, with a dipole correction. Its k-mesh is 2×2 shifted for structures and 3×3 for energies, which are extrapolated from a Gaussian smearing of 0.2 eV. Each energy had a search for lower electronic states. rev-vdW-DF2's also tested for a magnet, and the other methods have spin only where it found one. Free molecules and solids were relaxed in rev-vdW-DF2 too, in cells and meshes of their own, and each method has one cutoff for them and the slab. Atoms count as bonded within 1.22 times the sum of their covalent radii plus 0.1 Å, and hollows of different stacking aren't told apart. Wavenumbers are with the slab held still, so by the reduced mass the stretch of a bond to one of its atoms is too low, by up to about half where that atom is much the lighter.", "search": "The learned potential PET-MAD relaxed 112 starts, which were made by docking it at random sites. It then tried 64 changes to the lowest. Another learned potential relaxed 144 more starts. DFT relaxed 5 of the proposed structures.", "known_errors": ["Against 9 binding energies of H, O and small molecules on Ru, Rh and Ir, derived from measurements, the mean absolute error was 0.33 eV (29% of the mean size) in rev-vdW-DF2, 0.49 (43%) in r²SCAN+rVV10, 0.33 (29%) in optB88-vdW and 0.29 (25%) in RPBE. In rev-vdW-DF2, all of them were too strong. RPBE's error is mostly that of NH₃ and two alkanes, which it binds too weakly or not at all. In rev-vdW-DF2, 7 differences between them of over 0.2 eV (0.61 on average) were 25% off, and 100% had the right sign. So rev-vdW-DF2 missed our pass mark (0.2 eV and 25%, with differences under 50% off and 85% right in sign). Trends between faces are barely tested. No measured case had a halogen, a precursor or a large ligand, or was on Mo or a compound.", "A random 75 early fragments were searched again, about three times as hard and from another seed. In rev-vdW-DF2 that found a state over 0.1 eV lower (3% of a mean formation energy) in 6 of them, by at most 0.8 eV. The larger ones among them had had about 50 to 65 starts on PET-MAD, where later ones have 112."], "first_starts_that_became_something_else_on_PET-MAD": {"N(CH3)2* + Si*": 1}, "formation_energy_eV": {"reaction": "2 CH4(g) + NH3(g) + SiH4(g) → SiN(CH3)2* + 4.5 H2(g)", "rev-vdW-DF2": 0.54, "r²SCAN+rVV10": 0.74, "optB88-vdW": 0.64, "RPBE": 1.6, "range": "1.06 eV, 120% of their mean size (0.20 eV without RPBE)", "signs": "agree"}, "in_rev-vdW-DF2": {"bonded": "Si to 4 Si and 2 Ti", "bonds_to_the_slab_Å": {"Si10–Si(s)": [2.54, 2.54, 2.75, 2.81], "Si10–Ti(s)": [2.67, 2.67]}, "own_bonds_Å": {"C1–N5": 1.45, "N5–C6": 1.45, "N5–Si10": 1.72}, "bader_charge_e": -0.05, "bader_charges_e": {"C1": 0.35, "N5": -1.45, "C6": 0.35, "Si10": 0.64}, "work_function_eV": {"clean": 4.95, "with_it": 4.33}, "d_band_centre_of_the_bonded_atoms_when_clean_eV": 1.01, "largest_move_of_a_slab_atom_Å": 0.18, "wavenumbers_cm-1": "50 57 66 98 150 167 190 198 262 336 372 662 970 1050 1072 1118 1160 1267 1395 1418 1419 1429 1443 1465 2889 2892 2930 2938 3000 3001", "poses_and_their_eV_above_it_on_the_structures_mesh": [["Si to 4 Si and 2 Ti", 0.0], ["Si to 2 Si and 1 Ti", 0.26]], "structure_Å": "C1 0.00 0.00 3.17; H2 -0.55 -0.59 3.92; H3 -0.73 0.50 2.51; H4 0.58 0.78 3.69; N5 0.87 -0.86 2.39; C6 1.85 -1.61 3.17; H7 1.34 -2.23 3.93; H8 2.44 -2.27 2.52; H9 2.54 -0.93 3.69; Si10 0.85 -0.89 0.67; Si(s) 0.30 -1.52 -2.01; Ti(s) 2.82 -1.30 -1.09; Ti(s) 0.16 1.00 -1.09; Si(s) 1.07 -3.20 -0.37; Si(s) -1.47 -0.99 -0.37; Si(s) 2.60 1.13 0.05"}, "run_times": ["a search for a fragment's poses with the learned potential PET-MAD (100 atoms): 654 s on 16 vCPUs (Intel Xeon).", "relaxations with a learned potential, and not DFT (100 atoms): 30 s on one shared H100.", "rev-vdW-DF2 relaxation of a slab, 6 runs (90 to 100 atoms): 52 to 457 s each on 16 vCPUs (AMD EPYC, Intel Xeon).", "rev-vdW-DF2 single point on a slab, with a search for lower electronic states, 3 runs (90 to 100 atoms): 31 to 283 s each on 16 vCPUs (AMD EPYC, Intel Xeon).", "r²SCAN+rVV10 single point on a slab, with a search for lower electronic states, 2 runs (90 to 100 atoms): 119 to 183 s each on 16 vCPUs (AMD EPYC, Intel Xeon).", "optB88-vdW single point on a slab, with a search for lower electronic states, 2 runs (90 to 100 atoms): 33 to 146 s each on 16 vCPUs (AMD EPYC, Intel Xeon).", "RPBE single point on a slab, with a search for lower electronic states, 2 runs (90 to 100 atoms): 44 to 48 s each on 16 vCPUs (AMD EPYC).", "rev-vdW-DF2 force constants of an adsorbate by finite differences in the DFT code, 2 runs (100 atoms): 1,099 to 1,301 s each on 16 vCPUs (Intel Xeon)."]}